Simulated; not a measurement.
{"formula": "Ag2HgSiSe2S2", "space_group": "C2", "property": "Bader charges", "method": {"name": "r²SCAN, with Bader's analysis of the density", "program": "our DFT code", "known_error": "In our tests on over 100 crystals, our DFT code's and VASP's mean charges of an element differed by 0.01 e in the median, and by about 0.3 e at most, in perchlorates, where our DFT code's match a calculation with all the electrons."}, "notes": ["A Bader charge is not an oxidation state: in a salt it's usually smaller, and in an alloy it also counts how the atoms share the space.", "Our own script averages the atoms' charges, and gives any maximum of the density on a bond between two like atoms of a non-metal or metalloid to those atoms.", "The values leave out spin–orbit coupling.", "The remaining notes are on the crystal's structure and ground state.", "r²SCAN puts Cu's and Ag's filled d levels too high, so such a compound's gap is typically 0.6 to 1.1 eV too narrow, and can close."], "structure": {"cell": {"a": 13.01, "b": 5.686, "c": 5.719, "beta": 115.34}, "sites": [["Ag", "4c", 0.2474, 0, 0.2932], ["Hg", "2a", 0, 0.567, 0], ["Si", "2b", 0, 0.0476, 0.5], ["Se", "4c", 0.1254, 0.8135, 0.8263], ["S", "4c", 0.1044, 0.2489, 0.3724]], "relaxed_in": "r²SCAN", "starting_structure": "a calculated one from the Open Quantum Materials Database"}, "values": {"mean_charges_e": {"Ag": 0.4, "Hg": 0.53, "Si": 2.43, "Se": -0.81, "S": -1.07}, "mean_basin_volumes_Å3": {"Ag": 22.3, "Hg": 25.8, "Si": 7.4, "Se": 30.2, "S": 26.4}}, "ground_state": {"method": "r²SCAN", "program": "our DFT code", "energy_above_hull_meV_per_atom": 37, "magnetic_order": "none"}, "run_times": {"this_property": ["Our DFT code, r²SCAN single point with Bader charges (8 atoms, 200 k-points): 34 s on 4 vCPUs (AMD EPYC)."]}}